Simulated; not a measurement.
{"formula": "LuH2", "space_group": "Fm-3m", "property": "sound speeds, the Debye temperature, and rough estimates of the thermal conductivity", "method": {"name": "Christoffel's equation for sound, starting from the crystal as relaxed in LDA", "program": "dft", "run_in": "LDA", "by_quantity": ["Debye temperature, longitudinal speed of sound, transverse speed of sound: LDA, from the elastic constants"], "in_general": "The elastic constants, from strained cells in the ground state's own method, give the speeds and the Debye temperature. Cahill's model gives the conductivity of a glass, and Slack's formula a rough one for the crystal, with no scattering calculated and the anharmonicity guessed from Poisson's ratio. In our test on 51 measured crystals, with r²SCAN's elastic constants, Slack's was typically off by a factor of 2.6, either way. The ground state's own program gives the stresses. Our own scripts fit the elastic constants to them, and apply the published formulas."}, "structure": {"cell": {"a": 4.909}, "sites": [["Lu", "4a", 0, 0, 0], ["H", "8c", 0.25, 0.25, 0.25]], "relaxed_in": "LDA", "starting_structure": "a measured one from the Crystallography Open Database"}, "values": {"longitudinal_sound_speed_of_a_polycrystal_in_km/s": 4.38, "shear_sound_speed_of_a_polycrystal_in_km/s": 2.54, "Debye_mean_of_the_sound_speeds_in_km/s": 2.79, "highest_sound_speed_in_any_direction_in_km/s": 4.68, "lowest_sound_speed_in_any_direction_in_km/s": 2.06, "acoustic_impedance_of_a_polycrystal_in_MRayl": 43.5, "Debye_temperature_from_the_elastic_constants_in_K": 387, "least_lattice_thermal_conductivity_at_300_K_by_Cahill's_model_in_W/(m_K)": 1.03, "lattice_thermal_conductivity_at_300_K_by_Slack's_formula_in_W/(m_K)": null}, "notes_on_the_results": {"notes": ["Sound, from the elastic constants by the DFT code's LDA: in a polycrystal 4.38 km/s lengthwise and 2.54 in shear, from a bulk modulus of 105 GPa, a shear modulus of 63.9 GPa and a density of 9.94 g/cm³. Its acoustic impedance is 43.5 MRayl.", "The three waves' speeds in km/s are 4.03, 2.91 and 2.91 along a. Over all directions they range from 2.06 to 4.68.", "Debye temperature: 387 K, from a mean speed of 2.79 km/s, which is over the single crystal's directions and weights the slowest waves most.", "Cahill's model gives 1.03 W/(m K) at 300 K for the conductivity that its lattice would have as a glass, which is roughly the least that it could have.", "In LDA it is a metal, whose electrons carry and scatter heat, so Slack's estimate is left out."]}, "run_times": {"this_calculation": ["LDA relaxation in a fixed cell for the elastic constants, 2 runs (3 atoms, 21×21×21 k-mesh, 3 steps): 9 to 10 s each on 16 vCPUs (AMD EPYC)."]}}